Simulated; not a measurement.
{"formula": "Rb3NaHg2H8", "space_group": "P-3m1", "property": "refractive index and optical absorption", "method": {"name": "r²SCAN by independent particles, moved to HSE06's gap, without excitons, local fields, phonons or spin–orbit coupling", "program": "dft", "known_error": "In our tests on 54 crystals with direct gaps over 1.2 eV, it missed the refractive index measured below the gap by 3% on average, while Abbe numbers were about a quarter too high, and absorption near the edge was often only half the measured."}, "notes": ["If p, d or f levels of Hg form a band edge, spin–orbit coupling mixes them, which can shrink the spread between polarisations.", "The remaining notes are on the crystal's structure and ground state.", "The gap in r²SCAN is typically 20 to 30% too narrow, by our tests."], "values": {"refractive_index_at_long_wavelengths": 1.82, "electronic_permittivity": 3.3, "refractive_index_at_589_nm": 1.88, "refractive_index_at_589_nm_by_polarisation": {"across c": 1.88, "along c": 1.87}, "birefringence_at_long_wavelengths": 0.001, "birefringence_at_589_nm": 0.004, "abbe_number": 19, "onset_of_direct_absorption_at_1_per_μm_eV": 4.33, "onset_above_band_gap_eV": 0.19, "onset_of_direct_absorption_at_10_per_μm_eV": 4.7, "direct_absorption_at_589_nm_per_μm": 0, "efficiency_of_an_ideal_solar_cell_0.5_μm_thick_by_direct_absorption_percent": 0.0}, "structure": {"cell": {"a": 6.128, "c": 8.129}, "sites": [["Rb", "1a", 0, 0, 0], ["Rb", "2d", "1/3", "2/3", 0.3257], ["Na", "1b", 0, 0, 0.5], ["Hg", "2d", "1/3", "2/3", 0.7676], ["H", "2d", "1/3", "2/3", 0.9803], ["H", "6i", 0.1763, 0.8237, 0.6741]], "relaxed_in": "r²SCAN", "starting_structure": "a calculated one from the Alexandria database"}, "ground_state": {"method": "r²SCAN", "program": "dft", "energy_above_hull_meV_per_atom": 25, "magnetic_order": "none"}, "notes_on_the_results": {"notes": ["Every transition is moved up by 0.59 eV, which makes the least direct gap 4.19 eV, as in HSE06. The band gap in HSE06 is 4.14 eV, and without phonons nothing is absorbed between the two.", "The transition across r²SCAN's least direct gap, at Γ, is allowed: its Kane energy 2|p|²/m is 1.04 eV, as a mean over polarisations (0.00 across c and 3.1 along c).", "Some polarisation reaches 1 per μm at 4.21 eV, and at 4.37 eV all of them do, a spread of 0.17 eV. By axis, it is first reached at 4.37 eV across c and 4.21 eV along c.", "Up to 11 eV, the mean ε₂, smoothed by 0.1 eV, has a peak of 6.5 at 5.6 eV.", "The onsets share the error of HSE06's gap. In our tests on crystals other than halides to which it gave 4 to 6 eV, HSE06 missed 14 measured band gaps by 0.4 eV on average, nearly always too narrow, and 28 edges of absorption by as much, either way."]}, "run_times": {"this_property": ["HSE06 single point with band energies (14 atoms, 18 k-points, bands at 4 k-points): 14 s on 16 vCPUs (Intel Xeon).", "r²SCAN single point with independent-particle optics (14 atoms, 100 k-points, 94 bands, k·p interpolation between the k-points): 41 s on 4 vCPUs (Intel Xeon).", "r²SCAN single point with independent-particle optics (14 atoms, 100 k-points, 1 k-point for the optics, 28 empty bands): 16 s on 4 vCPUs (Intel Xeon).", "Together these used 7.5 vCPU-minutes."]}}